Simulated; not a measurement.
{"title": "Selective deposition: a molecule's loss from a full layer of Hacac [acetylacetone (enol)] on bare W(110), by H₂O [water]", "notation": "A star marks what is bound to the surface. Where an atom or a bond is called the face's, it may be the layer's.", "scope": "Only a few sorts of loss were searched, and “the by-product” is whatever leaves the layer. The co-reactant has to react within the layer. Any that splits elsewhere on the metal and diffuses in is left out. No other isomer of what leaves was searched.", "series": [{"series": "Selective deposition: a molecule's loss from a layer of Hacac [acetylacetone (enol)] on each surface, by H₂O [water]", "what_changes": "the surface"}, {"series": "Selective deposition: a molecule's loss from a layer of each inhibitor on bare W(110), by H₂O [water]", "what_changes": "the inhibitor"}, {"series": "Selective deposition: a molecule's loss from a layer of Hacac [acetylacetone (enol)] on bare W(110), by each co-reactant", "what_changes": "the co-reactant"}], "method": {"slab": "The slab was cut from the bulk crystal, with 4 atomic layers. The lowest 2 are held at the bulk's places. Its pattern was then repeated in a wider cell. It carries a layer of C₅H₇O₂ from Hacac, held by C–W and O–W bonds (Hacac → C₅H₇O₂* + ½ H₂), with 4 in the cell, or 2.7 per nm². Learned potentials proposed that packing, and it's full by our own criterion. For each sort of loss up to three molecules were tried, from the half that the potential finds better held (or the nearest pairs, for a disulfide), and the easiest is given. A weaker one may go sooner, and the last ones later. For this record DFT relaxed all but the 42 held atoms of the slab's 140 (W₈₄C₂₀H₂₈O₈), in a periodic cell of 12.94 by 12.94 Å at 118° (1.48 nm²) that is 27.5 Å high.", "dft": "Plane-wave PAW DFT, with a cutoff of 540 eV (around which the plane waves fade out), a 2×2 mesh of k-points shifted from Γ by 0.5 and 0.5 of a step, Gaussian smearing of 0.2 eV and a dipole correction. Each gas is one molecule in a box, at the same cutoff. Structures were converged on r²SCAN+rVV10's own forces, to 0.03 eV/Å unless a doubt says otherwise, by our optimiser, in which a learned potential only chooses the next point. Each energy is then a single point with a search for lower electronic states, magnetic ones included. The values in optB88-vdW, rev-vdW-DF2 and RPBE are such single points on r²SCAN+rVV10's structures, and not those methods' own minima or saddles. RPBE has no dispersion term, so can put a state that dispersion binds, as it does a large adsorbed molecule, far too high.", "search_for_poses": "The bound state is the lowest unreacted one that the searches for reactions met, so only places near the reacting sites were tried.", "search_for_reactions": "The sorts of reaction were chosen by rule, from the molecule's groups and the face's sites. Each was searched with the potential PET-MAD (PET-MAD-S 1.6, learned from r²SCAN without spin), with D3(BJ) added, from many docked starts at a few sites of each kind, by climbing from half-made bonds and by driving them. DFT followed the likeliest paths of the likeliest sorts, going by their tops and by how firmly their products are held. A product is its own path's, and a lower one may lie at another site. A saddle has a negative curvature in DFT, and was followed down on both sides. No barrier was searched for between the gas, the bound state and a path's own start. A lower path, or another reaction altogether, may exist.", "warnings": "The optimiser's points go through the program's interface for dynamics, which can warn of a trajectory's energy whenever the search jumps to an unrelated structure. A real change of electronic state at a given structure shows against its single point, and is then listed as a doubt.", "states": "All of these are r²SCAN+rVV10's, unless a key names another method. An atom's number is its place in the cell, and a bonded neighbour is any atom within about 1.3 times the sum of the covalent radii, which at a saddle can be a mere contact. Energies count from the surface before the step, with any arriving gas far away. An imaginary wavenumber is from DFT's curvature along a direction that the optimiser's model gave, so its size is a lower limit. Where a molecule has no bound empty level, its LUMO is a state of its box. A d band's centre is taken from 10 eV below the Fermi level to 5 eV above. The dipole is the whole cell's, and is positive where its positive end is on top. Lists of vibrations hold the other atoms still, and so can give a smaller imaginary one. Positions are those of the molecule and the atoms that hold it, with the vacuum along +z."}, "known_errors": ["This method's transition states missed our check against measurements: r²SCAN+rVV10 put 18 of 19, mostly of small molecules on silicon and metals, lower against the gas than experiments do, and was off by 0.38 eV on average (76% of their mean size, or 3.7 decades in a rate at 250 °C), and rev-vdW-DF2 by 0.30 eV (59%). A second check judged r²SCAN+rVV10's mean errors by pass marks that we fixed beforehand. Its measurements are mostly of small molecules, and its desorptions mostly of weakly bound ones, near 200 K. The 55 free-energy barriers to desorption from metals were 22% off, mostly too high, which passes, but is no better than guessing one value for all (rev-vdW-DF2 was 30% off, mostly too low, and misses). Without Au and Ag r²SCAN+rVV10's error is 32%, which would miss. The 31 on bare oxides and graphite were 18% off, which passes (rev-vdW-DF2 was 29% off, and misses). The 20 prefactors of desorption were 1.5 decades off, mostly too high, which only just passes, but is no better than guessing one value for all. The 16 free-energy barriers to a first reaction on metals were 26% off, mostly too low, which misses (rev-vdW-DF2 was 26% off, mostly too low, and misses). The 14 free-energy barriers to a layer's decomposition on metals were 51% off, mostly too high, which misses, and is no better than guessing one value for all (rev-vdW-DF2 was 50% off, and misses). The worst was four times too high, in a perfect layer that left its fragments no free site, and 3 more layers gave no value. The 10 chances that a precursor reacts at a collision were 4.2 decades off, too high in 8, which misses, and is no better than guessing one value for all (rev-vdW-DF2 was 4.0 decades off, too high in 8, and misses). About half of those references are our estimates from the dose that saturates a face, whereas the calculation is for its best site. The 12 chances that H₂ or CH₄ reacts at a collision with a metal were 1.6 decades off, too high in 12, which passes (rev-vdW-DF2 was 1.0 decades off, too high in 10, and passes). The 43 full layers' densities were 27% off, which misses. On metals the outcome was right for 42 of 43 molecules that react on heating, and 18 of 27 that leave whole, which misses. Another 5 of its slowest cases hadn't ended. No rate was checked for a precursor of Mo, Ru or Hf, on a native oxide, or for any precursor on a layer.", "Outside the rates, energies are electronic ones, extrapolated to no smearing, with no zero-point, thermal or entropy terms and no spin–orbit coupling. They hold for this slab and coverage, and the slab's size wasn't varied for this case.", "The layer is one small, perfect patch, and its neighbours' rearranging adds noise to every energy. A molecule beside a gap, a step or an earlier loss may go much sooner. One that has made further bonds to the face or to its neighbours, which this layer leaves out, may go much later.", "These are calculated steps on ideal slabs, and no forecast of whether or where a film grows, even where the methods agree. A rule that we built on such steps called 22 of 50 published cases of selective deposition rightly (44%), where always saying “no selectivity” gets 25."], "doubts": ["Some of these results are doubtful; see the notes after them."], "binding": {"value": {"quantity": "adsorption energy, which is negative where it binds. With its sign turned it's the barrier to desorption, if none lies in the way of adsorption", "eV": {"r²SCAN+rVV10": -0.41, "optB88-vdW": -0.27, "rev-vdW-DF2": -0.3, "RPBE": 0.35}, "agreement": "The slab's 3 methods with dispersion agree on the sign, and span 0.14 eV, or 34% of r²SCAN+rVV10's value. RPBE, without dispersion, has the opposite sign to r²SCAN+rVV10."}, "held_by": "1 bond between its O and the face's W and 1 hydrogen bond between its H and the face's O", "shortest_distances_Å": {"its O to the face's W": 2.28, "its H to the face's O": 1.82}, "its_most_stretched_bond": "O–H, by 3%", "states": {"the surface alone": {"bonded_neighbours_Å": {"W75": "10 W at 2.59 to 3.11"}, "bader_charges_e": {"W75": 0.02}, "work_function_eV": 3.4, "d_band_centres_from_the_fermi_level_eV": {"W75": -0.31}, "dipole_e_Å": 1.35}, "the free molecule": {"bonded_neighbours_Å": {"O141": "H142 0.96, H143 0.96", "H142": "O141 0.96"}, "bader_charges_e": {"O141": -1.13, "H142": 0.57}, "homo_lumo_gap_eV": {"r²SCAN+rVV10": 7.22}}, "the bound molecule": {"bonded_neighbours_Å": {"W75": "O141 2.28, 10 W at 2.66 to 3.14", "O141": "H143 0.98, H142 0.99, W75 2.28", "H142": "O141 0.99"}, "bader_charges_e": {"W75": 0.27, "O141": -1.23, "H142": 0.59, "sum over the atoms from the gas": -0.02}, "work_function_eV": 3.35, "dipole_e_Å": 1.4}}, "vibrations": {"method": "r²SCAN+rVV10, harmonic, with imaginary wavenumbers written as negative", "moving_atoms": "H2O2", "zero_point_energy_less_the_reactants_eV": 0.11, "wavenumbers_per_cm": [3457, 3165, 1630, 881, 759, 672, 464, 451, 414, 320, 224, 217]}, "positions_Å": "W75 10.41 -1.18 12.61; O141 10.13 -1.06 14.87; H142 10.13 -0.07 14.81; H143 9.17 -1.23 15.01"}, "reactions": [{"sort": "the group's replacement by the co-reactant", "equation": "C₅H₇O₂* + H₂O → Hacac + OH*", "reacting_bonds": {"where_the_path's_search_began": "at a W atom bonded to two O and ten W, for the second molecule that was tried", "bonds_to_form": ["H142–O133"], "bonds_to_break": ["O141–H142"], "pairs_that_the_search_drew_together": ["O141–W72"], "bonds_free_to_break_or_stay": ["C128–W68", "O129–W72", "O129–W73", "C130–W67", "C130–W68", "C131–W67", "O133–W71", "O133–W72"]}, "outcome": "Two saddles were found on the path. The product has a lower form, which a learned potential found and DFT relaxed, and the way to it wasn't calculated.", "values": [{"quantity": "barrier, from the bound molecule to the highest saddle", "eV": {"r²SCAN+rVV10": 0.55, "optB88-vdW": 0.51, "rev-vdW-DF2": 0.55, "RPBE": 0.58}, "agreement": "The slab's 3 methods with dispersion span 0.04 eV, or 7% of r²SCAN+rVV10's value."}, {"quantity": "energy of the highest saddle, from the reactants apart", "eV": {"r²SCAN+rVV10": 0.13, "optB88-vdW": 0.24, "rev-vdW-DF2": 0.26, "RPBE": 0.93}, "agreement": "The slab's 3 methods with dispersion agree on the sign, and span 0.13 eV, or 100% of r²SCAN+rVV10's value. RPBE, without dispersion, has the same sign as r²SCAN+rVV10."}, {"quantity": "reaction energy with all the products on the surface, from the reactants apart", "eV": {"r²SCAN+rVV10": 0.06, "optB88-vdW": 0.13, "rev-vdW-DF2": 0.15, "RPBE": 0.87}, "agreement": "The slab's 3 methods with dispersion agree on the sign, and span 0.09 eV, about a value near zero. RPBE, without dispersion, has the same sign as r²SCAN+rVV10."}, {"quantity": "reaction energy with the by-product in the gas, from the reactants apart", "eV": {"r²SCAN+rVV10": 2.45, "optB88-vdW": 2.11, "rev-vdW-DF2": 2.14, "RPBE": 0.26}, "agreement": "The slab's 3 methods with dispersion agree on the sign, and span 0.34 eV, or 14% of r²SCAN+rVV10's value. RPBE, without dispersion, has the same sign as r²SCAN+rVV10."}, {"quantity": "the same, with the product in its settled form", "eV": {"r²SCAN+rVV10": 1.88, "optB88-vdW": 1.62, "rev-vdW-DF2": 1.63, "RPBE": -0.2}, "agreement": "The slab's 3 methods with dispersion agree on the sign, and span 0.26 eV, or 14% of r²SCAN+rVV10's value. RPBE, without dispersion, has the opposite sign to r²SCAN+rVV10."}, {"quantity": "desorption energy of the by-product, which includes the surface's relaxation afterwards, with no barrier searched for", "eV": {"r²SCAN+rVV10": 2.38, "optB88-vdW": 1.98, "rev-vdW-DF2": 1.99, "RPBE": -0.61}, "agreement": "The slab's 3 methods with dispersion agree on the sign, and span 0.40 eV, or 17% of r²SCAN+rVV10's value. RPBE, without dispersion, has the opposite sign to r²SCAN+rVV10."}], "notes": ["Where two minima follow each other on the path, the saddle between them wasn't located. They can differ in conformation or in bonding."], "states": [{"state": "the path's start", "is": "a minimum", "energy_eV": -0.28, "lengths_Å": {"H142–O133": 2.08, "O141–H142": 0.97, "O141–W72": 4.83, "C128–W68": 2.24, "O129–W72": 2.1, "O129–W73": 2.11, "C130–W67": 2.42, "C130–W68": 2.52, "C131–W67": 2.2, "O133–W71": 2.2, "O133–W72": 2.16}, "bonded_neighbours_Å": {"W67": "C131 2.20, C130 2.42, 10 W at 2.60 to 3.14", "W68": "C128 2.24, C130 2.52, O119 2.27, 10 W at 2.69 to 3.30", "W71": "O133 2.20, 10 W at 2.68 to 3.24", "W72": "O129 2.10, O133 2.16, 10 W at 2.59 to 3.30", "W73": "O129 2.11, 10 W at 2.65 to 3.14", "C128": "O129 1.42, C130 1.47, C127 1.50, W68 2.24", "O129": "C128 1.42, W72 2.10, W73 2.11", "C130": "H137 1.09, C131 1.47, C128 1.47, W67 2.42, W68 2.52", "C131": "O133 1.43, C130 1.47, C132 1.51, W67 2.20", "O133": "C131 1.43, W72 2.16, W71 2.20", "O141": "H143 0.96, H142 0.97", "H142": "O141 0.97"}, "bader_charges_e": {"W67": 0.28, "W68": 0.48, "W71": 0.22, "W72": 0.57, "W73": 0.36, "C128": 0.26, "O129": -1.16, "C130": -0.28, "C131": 0.26, "O133": -1.16, "O141": -1.17, "H142": 0.59, "sum over the atoms from the gas": -0.01}, "work_function_eV": 3.64, "dipole_e_Å": 1.16}, {"state": "saddle 1", "is": "a saddle", "energy_eV": 0.13, "lengths_Å": {"H142–O133": 2.15, "O141–H142": 0.97, "O141–W72": 4.1, "C128–W68": 2.25, "O129–W72": 2.11, "O129–W73": 2.12, "C130–W67": 2.42, "C130–W68": 2.49, "C131–W67": 2.19, "O133–W71": 2.18, "O133–W72": 2.12}, "angles_deg": {"O141–H142–O133": 116, "W71–O133–H142": 111, "W72–O133–H142": 100}, "imaginary_wavenumber_per_cm": 84, "bonded_neighbours_Å": {"W67": "C131 2.19, C130 2.42, 10 W at 2.59 to 3.15", "W68": "O119 2.24, C128 2.25, C130 2.49, 10 W at 2.70 to 3.27", "W71": "O133 2.18, 10 W at 2.67 to 3.24", "W72": "O129 2.11, O133 2.12, 10 W at 2.60 to 3.27", "W73": "O129 2.12, 10 W at 2.65 to 3.15", "C128": "O129 1.42, C130 1.48, C127 1.51, W68 2.25", "O129": "C128 1.42, W72 2.11, W73 2.12", "C130": "H137 1.09, C131 1.47, C128 1.48, W67 2.42, W68 2.49", "C131": "O133 1.43, C130 1.47, C132 1.50, W67 2.19", "O133": "C131 1.43, W72 2.12, W71 2.18", "O141": "H143 0.96, H142 0.97", "H142": "O141 0.97"}, "bader_charges_e": {"W67": 0.29, "W68": 0.48, "W71": 0.2, "W72": 0.56, "W73": 0.36, "C128": 0.27, "O129": -1.16, "C130": -0.29, "C131": 0.26, "O133": -1.17, "O141": -1.18, "H142": 0.58}, "work_function_eV": 3.55, "dipole_e_Å": 1.23}, {"state": "intermediate 1", "is": "a minimum", "energy_eV": -0.41, "lengths_Å": {"H142–O133": 2.74, "O141–H142": 0.99, "O141–W72": 3.53, "C128–W68": 2.24, "O129–W72": 2.12, "O129–W73": 2.12, "C130–W67": 2.42, "C130–W68": 2.53, "C131–W67": 2.22, "O133–W71": 2.2, "O133–W72": 2.16}, "bonded_neighbours_Å": {"W67": "C131 2.22, C130 2.42, 10 W at 2.60 to 3.11", "W68": "C128 2.24, C130 2.53, O119 2.26, 10 W at 2.69 to 3.26", "W71": "O133 2.20, 10 W at 2.63 to 3.29", "W72": "O129 2.12, O133 2.16, 10 W at 2.61 to 3.26", "W73": "O129 2.12, 10 W at 2.65 to 3.14", "C128": "O129 1.42, C130 1.48, C127 1.51, W68 2.24", "O129": "C128 1.42, W73 2.12, W72 2.12", "C130": "H137 1.09, C131 1.47, C128 1.48, W67 2.42, W68 2.53", "C131": "O133 1.43, C130 1.47, C132 1.50, W67 2.22", "O133": "C131 1.43, W72 2.16, W71 2.20", "O141": "H143 0.98, H142 0.99, W75 2.28", "H142": "O141 0.99"}, "bader_charges_e": {"W67": 0.28, "W68": 0.48, "W71": 0.2, "W72": 0.55, "W73": 0.36, "C128": 0.26, "O129": -1.16, "C130": -0.28, "C131": 0.26, "O133": -1.18, "O141": -1.23, "H142": 0.59}, "work_function_eV": 3.35, "dipole_e_Å": 1.4, "other_bonds_since_the_reactants": "W75–O141 formed"}, {"state": "intermediate 2", "is": "a minimum", "energy_eV": -0.4, "lengths_Å": {"H142–O133": 1.8, "O141–H142": 0.99, "O141–W72": 3.67, "C128–W68": 2.25, "O129–W72": 2.12, "O129–W73": 2.11, "C130–W67": 2.41, "C130–W68": 2.53, "C131–W67": 2.22, "O133–W71": 2.21, "O133–W72": 2.15}, "other_bonds_since_the_reactants": "W75–O141 formed"}, {"state": "saddle 2", "is": "a saddle", "energy_eV": 0.13, "lengths_Å": {"H142–O133": 1.07, "O141–H142": 1.49, "O141–W72": 3.48, "C128–W68": 2.27, "O129–W72": 2.13, "O129–W73": 2.12, "C130–W67": 2.44, "C130–W68": 2.55, "C131–W67": 2.22, "O133–W71": 2.26, "O133–W72": 2.2}, "angles_deg": {"O141–H142–O133": 142, "W71–O133–H142": 104, "W72–O133–H142": 113}, "imaginary_wavenumber_per_cm": 421, "bonded_neighbours_Å": {"W67": "C131 2.22, C130 2.44, 10 W at 2.61 to 3.14", "W68": "O119 2.25, C128 2.27, C130 2.55, 10 W at 2.70 to 3.25", "W71": "O133 2.26, 10 W at 2.61 to 3.30", "W72": "O129 2.13, O133 2.20, 10 W at 2.62 to 3.22", "W73": "O129 2.12, 10 W at 2.66 to 3.14", "C128": "O129 1.42, C130 1.47, C127 1.51, W68 2.27", "O129": "C128 1.42, W73 2.12, W72 2.13", "C130": "H137 1.09, C131 1.46, C128 1.47, W67 2.44, W68 2.55", "C131": "C130 1.46, C132 1.50, O133 1.49, W67 2.22", "O133": "H142 1.07, C131 1.49, W72 2.20, W71 2.26", "O141": "H143 0.96, W75 2.08", "H142": "O133 1.07"}, "bader_charges_e": {"W67": 0.3, "W68": 0.47, "W71": 0.15, "W72": 0.48, "W73": 0.36, "C128": 0.28, "O129": -1.16, "C130": -0.26, "C131": 0.15, "O133": -1.21, "O141": -1.21, "H142": 0.65}, "work_function_eV": 3.3, "dipole_e_Å": 1.43, "other_bonds_since_the_reactants": "W75–O141 formed"}, {"state": "the path's end", "is": "a minimum", "energy_eV": 0.06, "lengths_Å": {"H142–O133": 0.98, "O141–H142": 2.18, "O141–W72": 3.64, "C128–W68": 2.27, "O129–W72": 2.13, "O129–W73": 2.13, "C130–W67": 2.47, "C130–W68": 2.51, "C131–W67": 2.18, "O133–W71": 2.35, "O133–W72": 2.25}, "bonded_neighbours_Å": {"W67": "C131 2.18, C130 2.47, 10 W at 2.61 to 3.13", "W68": "O119 2.26, C128 2.27, C130 2.51, 10 W at 2.70 to 3.24", "W71": "O133 2.35, 10 W at 2.61 to 3.30", "W72": "O129 2.13, O133 2.25, 10 W at 2.62 to 3.22", "W73": "O129 2.13, 10 W at 2.66 to 3.14", "C128": "O129 1.42, C130 1.47, C127 1.51, W68 2.27", "O129": "C128 1.42, W73 2.13, W72 2.13", "C130": "H137 1.09, C131 1.47, C128 1.47, W67 2.47, W68 2.51", "C131": "C130 1.47, C132 1.50, O133 1.49, W67 2.18", "O133": "H142 0.98, C131 1.49, W72 2.25, W71 2.35", "O141": "H143 0.96, W75 2.00", "H142": "O133 0.98"}, "bader_charges_e": {"W67": 0.32, "W68": 0.46, "W71": 0.11, "W72": 0.45, "W73": 0.36, "C128": 0.28, "O129": -1.17, "C130": -0.27, "C131": 0.13, "O133": -1.17, "O141": -1.19, "H142": 0.61}, "work_function_eV": 3.27, "dipole_e_Å": 1.46, "other_bonds_since_the_reactants": "W75–O141 formed"}, {"state": "the surface after the step", "is": "a minimum", "lengths_Å": {"O141–W72": 3.82}, "bonded_neighbours_Å": {"W67": "10 W at 2.64 to 3.12", "W68": "O119 2.18, 10 W at 2.68 to 3.19", "W71": "10 W at 2.64 to 3.28", "W72": "10 W at 2.62 to 3.17", "W73": "10 W at 2.62 to 3.11", "O141": "H143 0.97, W75 1.96"}, "bader_charges_e": {"W67": -0.02, "W68": 0.23, "W71": -0.05, "W72": -0.03, "W73": 0.04, "O141": -1.16}, "work_function_eV": 3.68, "dipole_e_Å": 1.12, "other_bonds_since_the_reactants": "W75–O141 formed"}, {"state": "the leaving gas", "is": "a molecule of C₅H₈O₂", "lengths_Å": {"H142–O133": 1.04}, "bonded_neighbours_Å": {"C128": "O129 1.25, C130 1.43, C127 1.50", "O129": "C128 1.25", "C130": "H137 1.08, C131 1.38, C128 1.43", "C131": "O133 1.31, C130 1.38, C132 1.49", "O133": "H142 1.04, C131 1.31", "H142": "O133 1.04"}, "bader_charges_e": {"C128": 0.91, "O129": -1.2, "C130": -0.05, "C131": 0.68, "O133": -1.2, "H142": 0.65}, "homo_lumo_gap_eV": {"r²SCAN+rVV10": 4.02}}, {"state": "the settled product", "bonded_neighbours_Å": {"W67": "10 W at 2.64 to 3.14", "W68": "O119 2.18, 10 W at 2.67 to 3.21", "W71": "O141 2.12, 10 W at 2.67 to 3.27", "W72": "10 W at 2.61 to 3.22", "W73": "10 W at 2.62 to 3.09", "O141": "H143 0.97, W71 2.12, W75 2.17"}, "bader_charges_e": {"W67": -0.04, "W68": 0.23, "W71": 0.24, "W72": -0.07, "W73": 0.04, "O141": -1.22}, "work_function_eV": 3.58, "dipole_e_Å": 1.2}], "vibrations_at_its_top": {"method": "r²SCAN+rVV10, harmonic, with imaginary wavenumbers written as negative", "moving_atoms": "C5H10O3", "zero_point_energy_less_the_reactants_eV": 0.02, "wavenumbers_per_cm": [3772, 3174, 3104, 3096, 3049, 3038, 3022, 2984, 2954, 2199, 1471, 1470, 1463, 1452, 1384, 1381, 1376, 1227, 1197, 1166, 1122, 1115, 1101, 1062, 1046, 1034, 997, 920, 874, 821, 790, 757, 680, 600, 566, 540, 479, 466, 445, 405, 391, 374, 316, 283, 277, 262, 251, 240, 228, 199, 175, 159, 116, -423]}, "positions_Å": {"saddle 2": "W67 -0.77 10.88 12.69; W68 -0.97 13.58 12.81; W71 1.85 9.27 12.58; W72 1.84 12.02 12.65; W73 1.56 14.73 12.64; W75 4.41 10.31 12.70; C127 0.18 14.27 15.92; C128 0.26 13.39 14.70; O129 1.61 13.38 14.27; C130 -0.39 12.08 14.79; C131 0.17 10.73 14.69; C132 -0.20 9.72 15.73; O133 1.61 10.65 14.35; H134 -0.80 14.22 16.40; H135 0.38 15.32 15.67; H136 0.93 13.93 16.64; H137 -1.29 12.08 15.40; H138 0.28 9.94 16.70; H139 -1.28 9.71 15.87; H140 0.10 8.71 15.41; O141 3.96 10.21 14.73; H142 2.52 10.53 14.90; H143 4.28 9.39 15.13", "the surface after the step": "W67 -0.73 10.91 12.59; W68 -0.99 13.60 12.69; W71 1.89 9.29 12.60; W72 1.71 12.03 12.60; W73 1.53 14.73 12.55; W75 4.37 10.32 12.79; O141 4.13 9.96 14.70; H143 4.68 9.25 15.07"}}], "notes_on_the_results": {"doubts": ["The layer is crowded, in that its weakest molecule gains 0.5 eV less than a lone one in r²SCAN+rVV10. Any one molecule's loss can relieve that, so a fast loss may only thin the layer."]}, "run_times": ["r²SCAN+rVV10 relaxation, with the learned potential PET-MAD choosing the steps, 6 runs (128 to 143 atoms): 225 to 671 s each on 16 vCPUs (AMD EPYC, Intel Xeon).", "r²SCAN+rVV10 single point, with a search for lower electronic states, 12 runs (128 to 143 atoms): 985 to 1,458 s each on 16 vCPUs (AMD EPYC, Intel Xeon).", "r²SCAN+rVV10 relaxation of a molecule in the DFT code, with the learned potential PET-MAD choosing the steps, 2 runs (3 to 15 atoms): 14 to 60 s each on 8 vCPUs (AMD EPYC, Intel Xeon).", "r²SCAN+rVV10 single point of a molecule in the DFT code, with a search for lower electronic states, 2 runs (3 to 15 atoms): 15 to 53 s each on 8 vCPUs (AMD EPYC, Intel Xeon).", "search for the step's paths with the learned potential PET-MAD and D3(BJ) (143 atoms): 6,862 s on 32 vCPUs (AMD EPYC).", "r²SCAN+rVV10 search for saddles and their ends in the DFT code, with the learned potential PET-MAD choosing the steps (143 atoms): 4,668 s on 16 vCPUs (AMD EPYC).", "anneals by molecular dynamics, and relaxations with a learned potential, and not DFT (128 atoms): 52 s on one shared H100.", "rev-vdW-DF2 single point, with a search for lower electronic states, 2 runs (128 to 140 atoms): 634 to 681 s each on 16 vCPUs (AMD EPYC, Intel Xeon).", "optB88-vdW single point, with a search for lower electronic states, 2 runs (128 to 140 atoms): 632 to 817 s each on 16 vCPUs (AMD EPYC, Intel Xeon).", "RPBE single point, with a search for lower electronic states, 2 runs (128 to 140 atoms): 647 to 666 s each on 16 vCPUs (AMD EPYC, Intel Xeon).", "rev-vdW-DF2 single point of a molecule in the DFT code, with a search for lower electronic states, 2 runs (3 to 15 atoms): 9 to 33 s each on 8 vCPUs (AMD EPYC, Intel Xeon).", "optB88-vdW single point of a molecule in the DFT code, with a search for lower electronic states, 2 runs (3 to 15 atoms): 16 to 28 s each on 8 vCPUs (AMD EPYC, Intel Xeon).", "RPBE single point of a molecule in the DFT code, with a search for lower electronic states, 2 runs (3 to 15 atoms): 6 to 14 s each on 8 vCPUs (AMD EPYC, Intel Xeon).", "rev-vdW-DF2 single points on 6 structures in the DFT code, with a search for lower electronic states (143 atoms): 3,728 s on 16 vCPUs (AMD EPYC).", "optB88-vdW single points on 6 structures in the DFT code, with a search for lower electronic states (143 atoms): 4,500 s on 16 vCPUs (Intel Xeon).", "RPBE single points on 6 structures in the DFT code, with a search for lower electronic states (143 atoms): 3,690 s on 16 vCPUs (AMD EPYC).", "r²SCAN+rVV10 force constants by finite differences in the DFT code, 9 runs (128 to 143 atoms): 719 to 4,189 s each on 16 vCPUs (AMD EPYC, Intel Xeon).", "r²SCAN+rVV10 force constants by finite differences in the DFT code, 2 runs (3 to 15 atoms): 57 to 927 s each on 8 vCPUs (AMD EPYC, Intel Xeon)."]}